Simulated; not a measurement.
{"subject": "Segregation of Si in place of Al to the metastable form of the coincidence interface of Al-terminated θ-CuAl2(001) with Ta-terminated WC-type TaN(0001)", "series": ["Guests in place of Al at the metastable form of the coincidence interface of Al-terminated θ-CuAl2(001) with Ta-terminated WC-type TaN(0001), in which the guest changes", "Si in place of Al at the interfaces of CuAl2 (θ phase), in which the other material or the faces that meet changes"], "method": "Plane-wave PAW r²SCAN, at a cutoff of 510 eV, with no spin–orbit coupling, zero-point energy or entropy. The periodic cell has 198 sites and one guest for every 1.08 nm² of the interface, 8.5 Å from its images. Its size is fixed, and its second interface, whose atoms are held, is 13.0 Å away across the CuAl2. The learned potential PET-MAD proposed forms at the interface from 69 starts. r²SCAN relaxed 13 of those forms, mostly the likeliest to be lowest. The perfect crystal, in a cell of 96 sites, was searched likewise. Throughout, the perfect crystal included, the guest replaces one Al atom. It may prefer another sort of site, which isn't compared here. A guest beside a vacancy wasn't tried, and a large one may lie lower there. Nor was it tried on the sites of the TaN or inside that, where it may lie lower. Relaxations ran to 0.015 eV/Å, looser than the program's default, on 4 k-points with a Gaussian smearing of 0.25 eV. Each energy is a single point on 22 k-points, at a smearing of 0.15 eV, with a search for lower electronic states, extrapolated to no smearing. In those the program solves a few k-points and interpolates to the rest, which isn't its default, and the search's trials take a coarser mesh. The other cells' meshes are about as dense. The other methods are such single points on r²SCAN's lowest structures, scaled to their own volume of CuAl2: PBEsol (480 eV, lengths × 1.0011) and RPBE (480 eV, lengths × 1.0199). Neighbours are an element's atoms up to 1.25 times as far as its nearest. A Bader charge is left out where the program warned that the basins are ill-defined. A segregation energy is a form's energy less that of the guest's lowest form in the perfect crystal, so a negative one means that the interface binds it. Whether the guest would dissolve or precipitate isn't tested.", "known_errors": "In our tests on 6 cases at interfaces, twice the area moved the lowest segregation energy by 0.04 eV on average (8% of the mean size, and at most 0.11 eV), and the change in the work of separation by 0.07 eV on average (8% of the mean size, and at most 0.18 eV). Harder searches on other potentials found a form over 0.05 eV lower, in the bulk or at the interface, in none of 20 random cases, and on the faces in 4 of 20. None of those tests had a compound wire or SiO2. ", "lab_check": "Too few measurements could be compared to pass or fail our segregation energies at interfaces. Against the only one, a loosely measured enthalpy at Al's interface with Al₂O₃, r²SCAN bound the guest too weakly, by 57% of the measured size.", "clean_interface": {"method": "r²SCAN", "surface_cells_of_wire_and_partner": [3, 15], "angle_between_their_shortest_lattice_vectors_deg": 15.0, "wire_strain_percent": 0, "partner_principal_strains_percent": [0.1, -3.7], "wire_thickness_A": 13.0, "partner_thickness_A": 11.0, "wire_atoms_in_a_full_layer": 18, "wire_atoms_added_at_the_interface": 3, "wires_outer_layers": [{"atoms": 15, "spacing_from_the_partners_first_layer_A": 2.29}], "pairs_across_the_interface": {"Al-N": {"shortest_A": 3.72}, "Al-Ta": {"shortest_A": 2.7, "within_3.49_A": {"pairs_per_nm2": 38.9, "mean_A": 2.84}}, "Cu-N": {"shortest_A": 3.61}, "Cu-Ta": {"shortest_A": 2.63, "within_3.62_A": {"pairs_per_nm2": 2.8, "mean_A": 2.74}}}, "work_of_separation_J_m2": 3.94, "parted_face": "The faces keep the interface's own arrangement or number of atoms, so they aren't both perfect.", "work_of_adhesion_against_a_perfect_face_J_m2": 3.65, "work_of_parting_one_layer_within_the_wire_J_m2": 2.19, "found_by": "learned potentials' searches over translations and the number of the wire's formula units, with the lowest forms relaxed in r²SCAN. The orientation and termination were chosen, and the interface was kept sharp."}, "doubts": ["Some of these results are doubtful; see the notes after them."], "in_the_perfect_crystal": [{"form": "in place of Al", "r²SCAN": {"site_without_the_guest": {"neighbours": "4 Cu at a mean 2.56 Å and 11 Al at a mean 3.04 Å", "Voronoi_volume_A3": 15.6}, "guest_to_neighbours_A": {"Cu": [2.51, 2.51, 2.51, 2.52], "Al": [2.57, 2.82, 2.82, 3.11, 3.11, 3.11, 3.11]}, "guest_Voronoi_volume_A3": 15.1, "largest_move_of_the_host_A": 0.14, "guest_Bader_charge_e": -0.69, "guest_Hirshfeld_moment_muB": 0.0}, "PBEsol": {"guest_Hirshfeld_moment_muB": 0.0}, "RPBE": {"guest_Hirshfeld_moment_muB": 0.0}}], "at_the_interface": [{"form": "in place of Al, 1.1 Å from the plane", "such_places_per_nm2": 0.93, "r²SCAN": {"site_without_the_guest": {"neighbours": "1 Cu at a mean 2.31 Å, 3 Ta at a mean 2.81 Å and 8 Al at a mean 2.99 Å", "Voronoi_volume_A3": 16.4}, "guest_to_neighbours_A": {"Cu": [2.22], "Ta": [2.6, 2.6, 2.83], "Al": [2.76, 2.8, 2.87, 2.91, 3.06, 3.12, 3.24]}, "guest_Voronoi_volume_A3": 15.8, "largest_move_of_the_host_A": 0.18, "guest_Hirshfeld_moment_muB": 0.0, "segregation_energy_eV": -0.45}, "PBEsol": {"guest_Hirshfeld_moment_muB": 0.0}, "RPBE": {"guest_Hirshfeld_moment_muB": 0.0}}, {"form": "in place of Al, 1.1 Å from the plane", "such_places_per_nm2": 0.93, "r²SCAN": {"site_without_the_guest": {"neighbours": "1 Cu at a mean 2.45 Å, 6 Al at a mean 2.86 Å and 3 Ta at a mean 2.81 Å", "Voronoi_volume_A3": 17.1}, "guest_to_neighbours_A": {"Cu": [2.32], "Al": [2.58, 2.63, 2.84, 2.88, 2.98], "Ta": [2.61, 2.64, 2.78]}, "guest_Voronoi_volume_A3": 15.9, "largest_move_of_the_host_A": 0.32, "guest_Hirshfeld_moment_muB": 0.0, "segregation_energy_eV": -0.44}}, {"form": "in place of Al, 1.1 Å from the plane", "such_places_per_nm2": 0.93, "r²SCAN": {"site_without_the_guest": {"neighbours": "1 Cu at a mean 2.34 Å, 7 Al at a mean 2.92 Å and 3 Ta at a mean 2.81 Å", "Voronoi_volume_A3": 16.5}, "guest_to_neighbours_A": {"Cu": [2.26], "Ta": [2.63, 2.65, 2.77], "Al": [2.64, 2.73, 2.94, 2.96, 3.04, 3.11, 3.14]}, "guest_Voronoi_volume_A3": 15.8, "largest_move_of_the_host_A": 0.17, "guest_Bader_charge_e": -1.17, "guest_Hirshfeld_moment_muB": 0.0, "segregation_energy_eV": -0.42}}, {"form": "in place of Al, 1.2 Å from the plane", "such_places_per_nm2": 0.93, "r²SCAN": {"site_without_the_guest": {"neighbours": "2 Cu at a mean 2.48 Å, 7 Al at a mean 3.02 Å and 3 Ta at a mean 2.86 Å", "Voronoi_volume_A3": 16.3}, "guest_to_neighbours_A": {"Cu": [2.33, 2.44], "Ta": [2.61, 2.67, 2.85], "Al": [2.65, 2.65, 2.74, 3.22]}, "guest_Voronoi_volume_A3": 15.2, "largest_move_of_the_host_A": 0.25, "guest_Hirshfeld_moment_muB": 0.0, "segregation_energy_eV": -0.41}}, {"form": "in place of Al, 1.1 Å from the plane", "such_places_per_nm2": 0.93, "r²SCAN": {"site_without_the_guest": {"neighbours": "2 Cu at a mean 2.54 Å, 3 Ta at a mean 2.80 Å and 6 Al at a mean 2.88 Å", "Voronoi_volume_A3": 16.2}, "guest_to_neighbours_A": {"Cu": [2.28, 2.61], "Ta": [2.64, 2.67, 2.73], "Al": [2.8, 2.82, 2.85, 2.99, 3.01, 3.16]}, "guest_Voronoi_volume_A3": 15.5, "largest_move_of_the_host_A": 0.21, "guest_Hirshfeld_moment_muB": 0.0, "segregation_energy_eV": -0.38}}, {"form": "in place of Al, 1.1 Å from the plane", "such_places_per_nm2": 0.93, "r²SCAN": {"site_without_the_guest": {"neighbours": "1 Cu at a mean 2.34 Å, 7 Al at a mean 2.90 Å and 3 Ta at a mean 2.81 Å", "Voronoi_volume_A3": 16.6}, "guest_to_neighbours_A": {"Cu": [2.27], "Al": [2.64, 2.78, 2.8, 2.96, 3.03, 3.07, 3.22], "Ta": [2.67, 2.7, 2.77]}, "guest_Voronoi_volume_A3": 16.0, "largest_move_of_the_host_A": 0.17, "guest_Hirshfeld_moment_muB": 0.0, "segregation_energy_eV": -0.32}}, {"form": "in place of Al, 1.1 Å from the plane (the tightest site)", "such_places_per_nm2": 0.93, "r²SCAN": {"site_without_the_guest": {"neighbours": "3 Cu at a mean 2.72 Å, 6 Al at a mean 2.89 Å and 3 Ta at a mean 2.81 Å", "Voronoi_volume_A3": 16.1}, "guest_to_neighbours_A": {"Cu": [2.31], "Ta": [2.58, 2.66, 2.72], "Al": [2.66, 2.81, 2.82, 2.82, 3.09, 3.19]}, "guest_Voronoi_volume_A3": 15.4, "largest_move_of_the_host_A": 0.26, "guest_Bader_charge_e": -1.08, "guest_Hirshfeld_moment_muB": 0.0, "segregation_energy_eV": -0.28}}, {"form": "in place of Al, 1.2 Å from the plane (the roomiest site)", "such_places_per_nm2": 0.93, "r²SCAN": {"site_without_the_guest": {"neighbours": "1 Cu at a mean 2.57 Å, 7 Al at a mean 2.94 Å and 3 Ta at a mean 2.88 Å", "Voronoi_volume_A3": 18.0}, "guest_to_neighbours_A": {"Cu": [2.48], "Ta": [2.65, 2.71, 2.76], "Al": [2.75, 2.83, 2.84, 2.92, 3.06, 3.11, 3.27]}, "guest_Voronoi_volume_A3": 17.2, "largest_move_of_the_host_A": 0.24, "guest_Bader_charge_e": -1.06, "guest_Hirshfeld_moment_muB": 0.0, "segregation_energy_eV": -0.12}}], "lowest_form": {"segregation_energy_eV": {"r²SCAN": -0.45, "PBEsol": -0.39, "RPBE": -0.34}, "agreement": "The methods agree on the sign. In r²SCAN, PBEsol and RPBE the interface binds the guest. They span 0.11 eV, or 24% of the largest."}, "cohesion": {"method": "The cell is parted between its two materials by 13 Å of vacuum, with a dipole correction, and relaxed. The change in the work of separation is the guest's energy on the faces less that in its lowest form at the interface (Rice and Wang's measure), so a positive one strengthens it and a negative one embrittles it. This is ideal brittle parting, with no plasticity, and it matters only as far as the guest gathers there. r²SCAN relaxed 11 of the potential's forms on the faces. The two materials stay joined at the cell's second interface.", "lab_check": "This sort missed its lab check, of the sign of a guest's effect on adhesion. With the guest in the lowest form that counted on either face, r²SCAN (in some cases r²SCAN+rVV10) had the right sign in 12 of 13 cases where it lowers a measured adhesion, and in 6 of 11 where it raises one (3 of 11 before we found values on oxides' faces unsound, and stopped counting them). With the guest kept on the wire's face those were 9 of 13 and 9 of 11. Most of the measurements are loose, and a bare face can be far more reactive than a real one.", "doubts": ["Some of these results are doubtful; see the notes after them."], "with_the_guest_on_the_face_of_the_wire": {"form": "0.3 Å beneath the outermost plane of the face of CuAl2, though open to the vacuum, with one Al site left empty 2.9 Å away", "r²SCAN": {"site_without_the_guest": {"neighbours": "6 Al at a mean 2.74 Å and 3 Cu at a mean 2.85 Å"}, "guest_off_that_site_A": 2.86, "guest_to_neighbours_A": {"Al": [2.44, 2.49, 2.54], "Cu": [2.48, 2.57]}, "largest_move_of_the_host_A": 0.89, "guest_Hirshfeld_moment_muB": 0.0, "change_in_work_function_eV": 0.25, "segregation_energy_eV": -0.82}, "PBEsol": {"guest_Hirshfeld_moment_muB": 0.0}, "RPBE": {"guest_Hirshfeld_moment_muB": 0.0}, "change_in_work_of_separation_eV_per_guest": {"r²SCAN": -0.38, "PBEsol": -0.26, "RPBE": -0.33}}, "with_the_guest_on_the_face_of_the_other_material": {"form": "1.9 Å beyond the outermost plane of the face of TaN, with one Al site left empty on the other face", "r²SCAN": {"site_without_the_guest": {"neighbours": "2 Cu at a mean 2.58 Å and 6 Al at a mean 2.77 Å"}, "guest_to_neighbours_A": {"Ta": [2.56, 2.58, 2.59], "N": [3.41]}, "largest_move_of_the_host_A": 1.38, "guest_Bader_charge_e": -0.71, "guest_Hirshfeld_moment_muB": 0.11, "change_in_work_function_eV": 0.01}, "PBEsol": {"guest_Hirshfeld_moment_muB": 0.0}, "RPBE": {"guest_Hirshfeld_moment_muB": 0.0}}, "notes_on_the_results": {"doubts": ["Relaxed again without the guest, the host of the form on the TaN ends in another form, 0.34 eV below the clean parted cell in r²SCAN. The guest's energies there count from that host. If it takes that form only once the guest has gone, they're too high by as much.", "In r²SCAN, on the faces, the cell without the guest is magnetic, which may be an artefact.", "The clean CuAl2 parts more easily within itself, so this isn't where the joint would break, and its own atoms may also gain by staying on the other face.", "So its faces are metastable, and the value of a guest that disturbs them is unsure by up to about 0.5 eV."]}}, "structure": {"about": "The lowest form at the interface, relaxed in r²SCAN, in Å, from the guest outwards. The interface is normal to z.", "cell": [[6.001, 6.001, 0.0], [-12.001, 6.001, 0.0], [-0.606, -0.121, 23.986]], "atoms": "Si 0.00 0.00 0.00; Cu -0.99 0.79 -1.82; Ta -0.56 -1.45 2.08; Ta 1.47 0.55 2.07; Al 0.45 -2.71 -0.25; Al 1.83 2.11 -0.18; Ta -1.35 1.34 2.10; Al -2.21 -1.81 -0.25; Al 2.84 -0.55 -0.33; Al -0.97 2.89 -0.25; Al -2.97 0.93 -0.25; Al 0.15 -1.40 -2.92; N -0.15 0.15 3.55; Al 1.17 1.56 -3.02; Cu 2.19 -2.39 -1.88; Ta 2.25 -2.24 2.06; Ta 0.63 3.34 2.06; Ta -3.36 -0.65 2.05; Al -2.80 -0.42 -3.01; Cu -0.82 0.56 -4.23; Al 3.03 -0.41 -3.21; Al -1.78 2.68 -3.08; N 0.65 -2.63 3.55; N 2.65 -0.64 3.54; N 1.84 2.16 3.56; N -2.17 -1.83 3.56; N -0.96 2.95 3.55; N -2.96 0.96 3.55; Ta 0.25 -4.23 2.10; Ta 4.27 -0.24 2.07; Cu 4.51 1.59 -0.08; Ta 3.44 2.56 2.12; Al -1.68 -3.47 -2.86; Cu -3.78 -2.44 -2.00; Al 3.54 -3.56 -0.23; Ta -2.15 4.14 2.08; Ta -4.14 2.14 2.09; Al -5.01 -1.08 -0.29; Ta -0.55 -1.44 5.00; Al -3.72 3.68 -0.17; Ta 1.45 0.56 5.00; Ta -1.35 1.35 5.00; Cu 2.13 -2.50 -4.31; Cu 5.14 0.24 -1.93; Al 1.18 -0.45 -5.44; Al 1.23 -4.54 -3.03; Al 5.54 -1.48 -0.21; Al -4.73 1.58 -2.98; Ta 2.25 -2.24 4.98; Al -1.71 -1.49 -5.49; Al 0.12 2.64 -5.38; N 4.64 1.37 3.55; Al -5.71 1.83 -0.19; N 3.44 -3.43 3.53; Ta 0.64 3.35 4.99; Ta -3.36 -0.65 4.99; N -4.97 -1.04 3.54; Al 4.03 -3.66 -2.94; Cu -3.73 -2.44 -4.32; Ta 3.04 -5.04 2.06; Al -2.88 1.57 -5.31; Ta 5.05 -3.04 2.05; N -3.75 3.75 3.55; N -0.15 0.16 6.46; Al 0.12 -3.42 -5.48; Ta -6.16 0.14 2.07; Al 3.16 1.53 -5.47; Ta 0.25 -4.24 4.98; Ta 4.25 -0.24 4.98; Ta 3.44 2.56 5.00; N 5.45 -1.43 3.54; Cu -3.87 3.63 -4.03; Al -5.77 -1.49 -3.13; Cu 5.15 0.57 -4.30; Cu -0.86 0.53 -6.66; Al -2.54 5.51 -2.99; Cu -6.56 0.45 -1.87; Ta -4.15 2.15 4.99; Ta -2.15 4.15 4.99; Al 5.71 -1.73 -3.39; N 0.64 -2.63 6.44; N -5.76 1.76 3.54; N 2.64 -0.64 6.44; N -2.16 -1.84 6.45; N 1.84 2.16 6.46; Al 4.17 -1.51 -5.55; N -2.95 0.96 6.45; Al -4.69 -0.36 -5.39; N -0.95 2.96 6.45; Al 7.28 0.69 -0.17; Al -1.80 4.55 -5.44; Ta 7.06 -1.04 2.11; Cu 2.12 -2.54 -6.73; Cu 7.39 -0.92 -1.95; Ta 3.05 -5.04 4.97; Ta 5.05 -3.04 4.97; Al 3.11 -4.55 -5.42; Al 1.22 1.52 -7.63; Ta -6.15 0.15 4.98; Cu -6.74 0.57 -4.27; Al -8.01 -0.29 -0.18; Cu -3.75 -2.37 -6.70; N 4.64 1.36 6.44; N 3.45 -3.44 6.43; Ta -0.55 -1.44 7.92; Ta 1.45 0.56 7.92; Al 0.19 -1.43 -7.99; Ta -1.35 1.36 7.91; N -4.96 -1.05 6.44; Al -1.78 2.63 -7.62; N 7.44 0.57 3.55; Al 3.06 -0.33 -7.68; N -3.75 3.76 6.44; Cu -3.82 3.58 -6.56; Al -5.84 2.60 -5.48; Ta 2.25 -2.24 7.88; N -7.76 -0.24 3.54; Cu 5.23 0.61 -6.73; N 5.45 -1.44 6.43; Ta -3.35 -0.65 7.90; Ta 0.65 3.35 7.91; Ta 7.05 -1.04 4.98; N -5.76 1.76 6.43; Ta 0.25 -4.24 7.87; Ta 4.25 -0.24 7.88; Al -2.59 -0.69 -8.57; Al -4.51 1.31 -7.68; Ta 3.45 2.56 7.92; Al 7.22 -0.40 -5.40; Cu -0.65 0.87 -9.04; Ta -4.15 2.16 7.89; Ta -2.15 4.16 7.91; N -0.14 0.15 9.37; Al 4.16 2.52 -8.02; Al 4.24 -3.41 -7.77; Cu -6.82 0.59 -6.63; Al 1.03 -4.32 -8.48; Cu 2.47 -2.19 -9.07; N 0.66 -2.64 9.33; N 2.65 -0.64 9.34; Al -5.82 -1.44 -7.67; N 1.86 2.15 9.37; N -2.16 -1.83 9.38; N -2.95 0.96 9.33; Ta 3.05 -5.05 7.87; Cu 1.87 3.35 -9.06; Ta 5.05 -3.04 7.88; N 7.45 0.56 6.42; N -0.95 2.96 9.36; Ta -6.15 0.15 7.89; Al 6.19 -1.47 -7.78; N -7.75 -0.25 6.44; Al -2.99 5.73 -7.79; Cu -3.88 3.37 -8.96; Cu 4.92 0.24 -9.09; N 3.46 -3.44 9.31; N 4.65 1.35 9.33; N -4.96 -1.04 9.33; Ta 7.05 -1.05 7.88; Al 1.08 -0.46 -10.61; Al -1.51 4.25 -9.69; N -3.74 3.77 9.35; N 5.44 -1.45 9.31; Al -0.65 -2.62 -10.60; Ta -0.51 -1.46 10.85; Ta -1.34 1.33 10.80; Ta 1.48 0.53 10.90; Al 0.45 2.27 -10.81; Cu -1.28 -0.29 -10.98; N -5.77 1.77 9.32; Cu -6.57 0.67 -8.98; Al -2.29 1.84 -10.79; Al 3.19 1.65 -10.61; Ta 2.29 -2.26 10.77; Ta 0.68 3.35 10.80; Ta -3.37 -0.62 10.81; Al 3.60 -0.88 -10.85; Cu -2.97 -1.98 -10.99; Ta 0.28 -4.27 10.73; Ta 4.27 -0.28 10.77; Cu 1.69 -3.09 -11.07; Ta 3.47 2.52 10.85; Ta -4.16 2.15 10.77; Ta -2.13 4.13 10.89; N 7.45 0.56 9.28; Al -5.10 -0.97 -10.78; Al 4.17 -3.51 -10.71; Al -5.12 1.87 -10.82; N -7.76 -0.25 9.35; Ta 3.02 -5.02 10.75; Ta 5.05 -3.04 10.83; Cu -3.43 3.95 -11.17; Ta -6.14 0.16 10.77; Al 6.24 -1.42 -10.71; Cu 5.83 1.06 -11.07; Ta 7.03 -1.02 10.75; Cu -7.21 0.17 -11.17; Al 8.30 0.44 -10.81"}, "notes_on_the_results": {"doubts": ["The clean interface is only metastable. "]}, "run_times": ["relaxations with the learned potential PET-MAD, which propose the guest's sites, 3 runs (96 to 198 atoms): 100 to 789 s each on 16 vCPUs (AMD EPYC).", "r²SCAN relaxation, 2 runs (96 atoms): 94 to 146 s each on 8 vCPUs (AMD EPYC, Intel Xeon).", "r²SCAN single point, with a search for lower electronic states, in the DFT code, 2 runs (96 atoms): 359 to 673 s each on 8 vCPUs (AMD EPYC, Intel Xeon).", "PBEsol stresses of the perfect crystal, for its lattice, in the DFT code (6 atoms): 51 s on 16 vCPUs (AMD EPYC).", "PBEsol single point, with a search for lower electronic states, in the DFT code, 2 runs (96 atoms): 158 to 186 s each on 8 vCPUs (AMD EPYC, Intel Xeon).", "RPBE stresses of the perfect crystal, for its lattice, in the DFT code (6 atoms): 49 s on 16 vCPUs (AMD EPYC).", "RPBE single point, with a search for lower electronic states, in the DFT code, 2 runs (96 atoms): 235 to 246 s each on 8 vCPUs (AMD EPYC).", "r²SCAN relaxation, 15 runs (198 atoms): 331 to 996 s each on 16 vCPUs (AMD EPYC, Intel Xeon).", "r²SCAN single point, with a search for lower electronic states, in the DFT code, 9 runs (198 atoms): 1,311 to 2,267 s each on 16 vCPUs (AMD EPYC, Intel Xeon).", "PBEsol single point, with a search for lower electronic states, in the DFT code, 4 runs (198 atoms): 32 to 85 s each on one H100.", "PBEsol single point, with a search for lower electronic states, in the DFT code, 2 runs (198 atoms): 38 to 74 s each on one H200.", "RPBE single point, with a search for lower electronic states, in the DFT code, 4 runs (198 atoms): 32 to 208 s each on one H100.", "RPBE single point, with a search for lower electronic states, in the DFT code, 2 runs (198 atoms): 30 to 178 s each on one H200.", "r²SCAN relaxation (198 atoms): 26 s on one H200.", "r²SCAN relaxation, 20 runs (198 atoms): 21 to 56 s each on one H100.", "r²SCAN single point, with a search for lower electronic states, in the DFT code (198 atoms): 482 s on one H200.", "r²SCAN single point, with a search for lower electronic states, in the DFT code, 3 runs (198 atoms): 314 to 506 s each on one H100."]}